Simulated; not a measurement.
{"formula": "Zr2SeS3", "space_group": "C2/m", "property": "Seebeck coefficient against doping and temperature", "of": {"carriers": "holes"}, "method": {"name": "Boltzmann equation at a constant relaxation time, on HSE06's bands with spin–orbit coupling, as our own script fitted them to its levels and r²SCAN's", "program": "The DFT code and BoltzTraP2 26.3.1", "known_error": "In our tests on 16 doped crystals with gaps under 1 eV in r²SCAN, it missed 66 measured coefficients by 20 μV/K in the median, and nine in ten by under 70. Our checks add no k-points between the lines that a note describes, so a value can occasionally be off by several times what they show, above all where many bands cross near an edge, as in a supercell."}, "notes": ["Each mass is that of one parabolic band with as many holes and the same conductivity or Seebeck coefficient.", "The values without an axis are for grains of all orientations side by side. In so low a symmetry the axes are the conductivity's principal ones, which are found anew at each doping and temperature.", "While one sign of carrier conducts, the coefficient depends on how the relaxation time changes with energy, and not on its length. The second set of values has scattering in proportion to the density of states, which in doped crystals missed measurements by more, nearly always falling short, and sometimes had the wrong sign.", "The highest power factor is sought among the dopings of 10¹⁷ to 10²¹ per cm³ that give the coefficient the carriers' own sign, and leave the Fermi level within 0.5 eV of the gap.", "Doping only moves the Fermi level in the static crystal's bands, which is crude at 10²¹ per cm³. Phonon drag and polarons are left out, and whether the crystal can be so doped or so heated isn't calculated."], "caution": "Some of these results are doubtful; see the notes after them.", "structure": {"cell": {"a": 16.075, "b": 3.707, "c": 12.832, "beta": 130.54}, "sites": [["Zr", "4i", 0.2457, 0, 0.1206], ["Zr", "4i", 0.2528, 0, 0.626], ["Se", "4i", 0.1209, 0, 0.6865], ["S", "4i", 0.1314, 0, 0.1949], ["S", "4i", 0.3677, 0, 0.0549], ["S", "4i", 0.3662, 0, 0.5518]], "relaxed_in": "r²SCAN+rVV10", "starting_structure": "a calculated one from the Alexandria database"}, "values": {"net_doping_per_cm3": [1e+18, 1e+19, 1e+20, 1e+21], "seebeck_coefficient_microvolt_per_K": {"300 K": [456, 268, 140, 42], "600 K": [608, 412, 233, 84], "900 K": [667, 480, 288, 117]}, "seebeck_coefficient_with_scattering_by_density_of_states_microvolt_per_K": {"300 K": [367, 177, 29, 24], "600 K": [490, 295, 121, 48], "900 K": [565, 375, 190, 73]}, "seebeck_coefficient_by_axis_microvolt_per_K": {"best conducting": {"300 K": [446, 257, 124, 49], "600 K": [598, 402, 226, 96], "900 K": [671, 481, 291, 131]}, "second": {"300 K": [448, 259, 122, 34], "600 K": [590, 394, 216, 73], "900 K": [649, 466, 276, 112]}, "third": {"300 K": [571, 387, 233, 37], "600 K": [673, 474, 273, 72], "900 K": [684, 495, 295, 93]}}, "conductivity_over_relaxation_time_1e18_per_ohm_m_s": {"300 K": [0.055, 0.53, 4.2, 27], "600 K": [0.038, 0.38, 3.4, 25], "900 K": [0.031, 0.31, 2.9, 24]}, "conductivity_over_relaxation_time_by_axis_1e18_per_ohm_m_s": {"best conducting": {"300 K": [0.095, 0.9, 6.5, 38], "600 K": [0.059, 0.58, 5.1, 37], "900 K": [0.047, 0.46, 4.4, 36]}, "second": {"300 K": [0.058, 0.56, 4.1, 23], "600 K": [0.035, 0.35, 3.1, 20], "900 K": [0.027, 0.26, 2.5, 19]}, "third": {"300 K": [0.013, 0.13, 1.9, 20], "600 K": [0.02, 0.2, 2.1, 18], "900 K": [0.019, 0.19, 1.9, 16]}}, "undoped_seebeck_coefficient_microvolt_per_K": {"600 K": -214, "900 K": -210}, "undoped_seebeck_coefficient_with_scattering_by_density_of_states_microvolt_per_K": {"600 K": 102, "900 K": -78}, "undoped_seebeck_coefficient_by_axis_microvolt_per_K": {"best conducting": {"600 K": 19, "900 K": -87}, "second": {"600 K": -434, "900 K": -377}, "third": {"600 K": -277, "900 K": -157}}, "undoped_conductivity_over_relaxation_time_1e18_per_ohm_m_s": {"600 K": 4e-05, "900 K": 0.0046}, "undoped_conductivity_over_relaxation_time_by_axis_1e18_per_ohm_m_s": {"best conducting": {"600 K": 5.1e-05, "900 K": 0.0059}, "second": {"600 K": 4.7e-05, "900 K": 0.0052}, "third": {"600 K": 2.3e-05, "900 K": 0.0028}}, "undoped_carriers_of_each_sign_per_cm3": {"600 K": 440000000000000.0, "900 K": 5.9e+16}, "fermi_level_below_the_valence_band_top_eV": {"300 K": [-0.07, 0.0, 0.08, 0.24], "600 K": [-0.22, -0.1, 0.03, 0.23], "900 K": [-0.4, -0.22, -0.04, 0.21]}, "conductivity_mass_in_electron_masses": {"300 K": [0.51, 0.53, 0.68, 1.0], "600 K": [0.74, 0.75, 0.82, 1.1], "900 K": [0.92, 0.92, 0.96, 1.2]}, "seebeck_mass_in_electron_masses": {"300 K": [0.75, 0.79, 1.2, 1.4], "600 K": [1.2, 1.2, 1.4, 1.5], "900 K": [1.4, 1.4, 1.4, 1.5]}, "highest_power_factor_over_relaxation_time_1e10_W_per_m_K2_s": {"300 K": 11, "600 K": 24, "900 K": 36}, "doping_at_that_power_factor_per_cm3": {"300 K": 3e+20, "600 K": 4e+20, "900 K": 5e+20}, "seebeck_coefficient_at_that_power_factor_microvolt_per_K": {"300 K": 104, "600 K": 149, "900 K": 162}, "gap_of_these_bands_eV": 1.26}, "ground_state": {"method": "r²SCAN+rVV10", "program": "dft", "energy_above_hull_meV_per_atom": 10, "magnetic_order": "none"}, "notes_on_the_results": {"notes": ["The bands are r²SCAN's, corrected by a fit to HSE06's own levels at 41 k-points. Near the edges the fit misses a point that is left out of it by about 3 meV, on average.", "The bands have a gap of 1.26 eV, against a gap of 0.87 eV in r²SCAN with spin–orbit coupling.", "Within 0.3 eV of their top, the valence bands have maxima at Γ (one valley), at Γ (one valley, 0.10 eV lower) and at a point near k = (0.43, 0, 0.27) (2 valleys, 0.28 eV lower). Here k is in the reciprocal axes of the conventional cell. Valleys with a barrier of under 15 meV between them count as one. Where two bands cross, the interpolation can make the crossing look like a valley.", "The sums count the calculated bands' states within 1.2 eV of the band edges, with BoltzTraP2's limit on the Fermi function's argument (fd._FD_XMAX) set to 60. For the second set, our script finds the mean squared velocity at each energy in bins of 0.005 meV, on up to eight randomly shifted k-meshes.", "BoltzTraP2 interpolated the bands from 1,191 k-points that symmetry leaves distinct, and misses further points near the edges by about 1 meV. The crystal's lattice planes lie up to 9.8 Å apart, so each k-point near a band edge was put on a line of 12 across the zone, at right angles to those planes. As a check, the sums were repeated with lines of half as many, and with a Fourier series that is smoother from one line to the next, each time with other random shifts. That changes the given tables of Seebeck coefficients and conductivities by 5% or less, with a coefficient's size taken as at least 86 μV/K and at most 500.", "The undoped crystal's own electrons and holes change the coefficient by 10 μV/K or more up to 10¹⁸ per cm³ at 900 K, and the second set's often at heavier doping and lower temperature too. Those values hang on the gap, and on giving electrons and holes the same relaxation time.", "The undoped values hang on the gap, and the coefficient above all on the assumption that electrons and holes have the same relaxation time. At 600 K the two sets disagree even in its sign, so the bands alone don't settle it. At 600 and 900 K they hold only for a perfect crystal, since a real one's defects can outnumber so few carriers. At 300 K so few carriers cross the gap that they aren't given.", "The remaining notes are on the crystal's structure and ground state.", "At its size, the gap in r²SCAN+rVV10 is typically 20 to 40% too narrow, by our tests, and can be under half the real one."]}, "run_times": {"this_property": ["r²SCAN single point, 2 runs (12 atoms): 14 s (36 k-points) and 24 s (135 k-points) on 4 vCPUs (AMD EPYC).", "r²SCAN single point with band energies, 2 runs (12 atoms, 80 k-points): 9 s (bands at 69 k-points) and 15 s (bands at 157 k-points) on 16 vCPUs (AMD EPYC).", "r²SCAN+SOC single point with band energies, 8 runs (12 atoms, 81 k-points): from 14 s (bands at 7 k-points) to 46 s (bands at 99 k-points) on 16 vCPUs (AMD EPYC), summing to 4.3 min.", "Gaussian-process model of a hybrid's correction to the bands, 3 runs: 2 s each on 4 vCPUs (AMD EPYC), summing to 6 s.", "HSE06+SOC single point with band energies, 2 runs (12 atoms, 24 k-points, light settings): 1.9 min (bands at 12 k-points) and 2.2 min (bands at 18 k-points) on 16 vCPUs (AMD EPYC).", "r²SCAN+SOC single point with band energies, 7 runs (12 atoms, 81 k-points): from 35 s to 2.3 min (both of those: bands at 106 k-points) on 16 vCPUs (Intel Xeon), summing to 9.1 min.", "BoltzTraP2, band interpolation and Boltzmann transport, 3 runs (12 atoms, 11 bands): from 19 s to 25 s (both of those: 1,191 irreducible k-points) on 4 vCPUs (Intel Xeon), summing to 66 s.", "BoltzTraP2, band interpolation and search for valleys (12 atoms, 11 bands, 452 irreducible k-points): 5 s on 4 vCPUs (Intel Xeon).", "Together these used 4.9 vCPU-hours."]}}